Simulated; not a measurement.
{"formula": "NiRh5In6", "space_group": "P2/m", "property": "optical response and colour of a metal", "method": {"name": "r²SCAN", "program": "dft", "known_error": "In our tests on 21 metals, its reflectance near 633 nm missed the measured one by 4 percentage points in the median, but by 19 to 28 in copper, TiN and AuAl₂, and in an earlier test by 38 in VN."}, "notes": ["The spectrum is that of independent particles, without local fields or spin–orbit coupling. The free electrons' damping isn't calculated, but taken as 0.1 eV. The transitions between bands are smeared by 0.1 eV, and their lifetimes, which would smooth peaks and dips, are left out.", "A reflectance is a flat surface's at normal incidence, and the colour is that of its mirror reflection in daylight. They and ε are means over polarisations. The film is free-standing and has that mean ε, and the sunlight is AM1.5G. The sphere is far smaller than the wavelength, and a value for a range is a mean over photon energy.", "The lowest plasmon is taken as the first energy at which ε₁ rises through zero with an ε₂ under 2, or under 5 if that zero is sharp. The strongest peak of energy loss can lie far higher. Over 8 eV ε₁ often grazes zero, so the plasmon can be many eV wide, and another zero could have counted. Its energy hasn't been tested against measurement."], "values": {"unscreened_plasma_energy_of_free_electrons_eV": 5.03, "least_unscreened_plasma_energy_over_polarisations_eV": 4.29, "polarisation_of_plasmon_and_onset": "in the direction in which the crystal conducts best", "lowest_plasmon_eV": 11.8, "interband_onset_eV": null, "reflectance_percent": {"450 nm": 42, "550 nm": 48, "633 nm": 51, "650 nm": 51}, "permittivity_at_633_nm": {"ε1": -1.1, "ε2": 14}, "interband_ε2": {"0.5 eV": 42, "0.75 eV": 20, "1 eV": 17, "1.25 eV": 15, "1.5 eV": 14, "2 eV": 14, "3 eV": 9.2, "5 eV": 10}, "plasmonic_quality_−ε1/ε2_at_633_nm": 0.08, "colour_CIELAB": {"L*": 75, "a*": 1, "b*": 6, "C*": 6}, "sunlight_absorbed_by_an_opaque_piece_percent": 44, "daylight_through_a_10_nm_film_percent": 34, "width_of_hyperbolic_range_eV": 0.0, "absorption_of_a_small_sphere_in_water_um2_per_um3": {"400 to 700 nm": 21, "700 to 1350 nm": 7.3}, "mean_interband_ε2_from_800_to_2500_nm": 19}, "structure": {"cell": {"a": 4.592, "b": 6.2, "c": 7.067, "beta": 103.83}, "sites": [["Ni", "1a", 0, 0, 0], ["Rh", "1b", 0, 0.5, 0], ["Rh", "2m", 0.3233, 0, 0.668], ["Rh", "2n", 0.3282, 0.5, 0.6668], ["In", "2j", 0.5, 0.2473, 0], ["In", "4o", 0.1712, 0.249, 0.3312]], "relaxed_in": "r²SCAN", "starting_structure": "a calculated one from the Alexandria database"}, "ground_state": {"method": "r²SCAN", "program": "dft", "energy_above_hull_meV_per_atom": 30, "magnetic_order": "none"}, "notes_on_the_results": {"notes": ["The free electrons' plasma energy is 5.03 eV (6.1 at 36° from a, 4.5 at 22° from c and 4.3 along b). The plasmon is given for light polarised in the direction in which the crystal conducts best. That polarisation's ε₁ first rises through zero at 2.91 eV, but with an ε₂ of 8.6 that is too damped to count as a plasmon. The lowest zero that is sharp, or has little loss, is the plasmon at 11.80 eV.", "Up to 8 eV, the mean ε₂ of the transitions between bands has local peaks of 11 at 5.0 eV and 12 at 6.5 eV. For light polarised in the direction in which the crystal conducts best, the ε₂ of the transitions between bands is already over 1 at 0.3 eV, the lowest energy that is looked at, so no onset is given. A clear window, in which it stays under 1 just above the plasmon, is looked for only where the plasmon lies under 5 eV.", "At 633 nm, by axis, ε is −5.1 + 12i at 45° from a, 0.71 + 15i at 31° from c and 1.0 + 15i along b. Depending on the polarisation, the reflectance runs from 48 to 56%, a contrast of 8 points.", "Between 0.5 and 5 eV, a small sphere of it in water absorbs with its most prominent peak at 3.62 eV, where its cross-section for each volume is 37 μm² per μm³ and ε is 0.80 + 7.4i for the polarisation that absorbs most. The sphere's plasmon needs ε₁ near −3.5 and a small ε₂.", "From 1.37 eV to 2.96 eV, ε₁ is negative for one polarisation and positive for another, and that is the widest of several such stretches. But to count as hyperbolic it has to be larger in size than ε₂ in both, and no such range is 0.05 eV wide. Within that stretch it comes nearest at 1.60 eV, where ε is −8.9 + 11i at 42° from a and 2.1 + 17i along b."]}, "run_times": {"this_property": ["r²SCAN single point with independent-particle optics (12 atoms, 300 k-points, 75-point k-mesh for the optics, 182 bands, k·p interpolation between the k-points): 64 s on 16 vCPUs (AMD EPYC)."]}}